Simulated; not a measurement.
{"property": "core-level binding energies and their shifts (XPS)", "surface": "α-cristobalite SiO₂(101) with 4.9 single silanols per nm²", "species": "NH3 (ammonia), adsorbed whole. No atom of it is within bonding distance of the surface. It donates 1 hydrogen bond and accepts 1 hydrogen bond.", "structure_from": "r²SCAN+rVV10 in our DFT code relaxed it, after a search with a learned potential. It's the lowest structure found in which the adsorbate stays whole, and its reactions, which may lead lower, weren't searched for. In that functional it lies at -0.72 eV from the clean slab and the free adsorbate.", "series": ["Core levels after adsorption of the hydrides of C, N, O and F on α-cristobalite SiO₂(101) with 4.9 single silanols per nm², changing the element", "Core levels after adsorption of the hydrides of group 15 on α-cristobalite SiO₂(101) with 4.9 single silanols per nm², changing the element", "Core levels after adsorption of ammonia and the methylamines on α-cristobalite SiO₂(101) with 4.9 single silanols per nm², changing the number of methyl groups", "Core levels after adsorption of ammonia and the primary amines, RNH2, on α-cristobalite SiO₂(101) with 4.9 single silanols per nm², changing the group R", "Core levels after adsorption of NHx on α-cristobalite SiO₂(101) with 4.9 single silanols per nm², changing the number of H", "Core levels after adsorption of NH3 on hydroxylated crystalline oxides, changing the oxide", "Core levels after adsorption of NH3 on hydroxylated SiO₂, changing its form and face", "Core levels after adsorption of NH3 on the metals, nitrides and oxides that meet in selective deposition, changing the surface", "Core levels after adsorption of NH3 on α-cristobalite SiO₂(101), changing how the surface is ended"], "slab": "The slab was cut from the bulk crystal, with two sheets of tetrahedra. Its lowest layers are held at the bulk's places, and their cut bonds are capped with H. Its top was annealed with the learned potential PET-MAD-S 1.6, and r²SCAN+rVV10 then chose among several forms. Here its cell has 64 O, 32 Si, 19 H and N in all, on 1.63 nm², which makes 0.61 of the added species per nm².", "definition": "A binding energy is the energy that takes one electron out of that atom's core shell, with the other electrons relaxed and the nuclei held, as in the main line of an X-ray photoelectron spectrum (XPS). It counts from the clean face's vacuum level, with the substrate's own lines held where they are on the clean face, as spectra are aligned in practice. A measured spectrum counts from the sample's Fermi level, and so lies several eV lower, so it's the distances between the lines here, the substrate's included, that compare with one. A shift is this line less the other, so that a positive one is a higher binding energy. Its initial-state part is the change in the depth of the shell's Kohn–Sham level without a hole, and its final-state part is the rest, which is negative where the hole is better screened. Satellites, multiplets and vibrations are left out.", "method": "Plane-wave PAW DFT in VASP 6.6.1, in r²SCAN, HSE06 and PBEsol, all on that one structure, with a cutoff of 450 eV, real-space projectors, Gaussian smearing of 0.05 eV, the Γ point, and the Coulomb kernel cut off across the vacuum. The PAW files are O, Si_GW, H and N_GW. Each energy is the difference of two self-consistent total energies, with and without the hole (ΔSCF). The hole is spherical and has no spin, and the rest of the core is frozen. The runs have no spin. The electron leaves the slab. Our own classical correction turns the thin slab, with a hole in every cell, into a thick solid with one hole. It treats the hole as a charge in a layered dielectric (after Komsa and Pasquarello, Phys. Rev. Lett. 110, 095505, 2013), whose permittivity is the slab's own answer to a field in r²SCAN. With a hole the bands' fillings are held, with few or no empty bands, so VASP's warnings of too few bands and of their order are expected. The energy is minimised until a step gains under 3 meV, or for at most 16 steps (twice, if those still gain over 30), in PBEsol from the ground state's orbitals, and then in each other functional from the last one's. That aims at the state which grows out of the ground state, though where the hole pulls an empty level down, electrons can drift into it. Charges are Bader's, from critic2, and count the hole's own. They're only a rough guide to a shift, since a hole makes its atom's basin swell, and the border between two atoms of one element moves easily. So a species' gain of Bader electrons overstates what the hole draws from the slab, most of all where its atom is bonded to the surface. A bond here is a distance within about 0.4 Å of the sum of two covalent radii.", "scale": "The calculation gives only differences, so each functional is made to match one measured line of each element, which no shift depends on: N 1s at 405.52 eV in NH3 gas (as given by Jana and Herbert, 2023); O 1s at 539.9 eV in H2O gas (as given by Ozaki et al., 2016); Si 2p3/2 at 107.1 eV in SiH4 gas (our estimate from the 107.3 eV that Ozaki et al., 2016 give for Si 2p, which we take for the doublet's centre).", "known_errors": "Our lab check was on OH, water and small molecules on oxides, half of them on TiO₂. r²SCAN missed 14 measured shifts between two lines of one element in one sample by 0.30 eV on average, or 11% of their mean size (HSE06 by 0.31 eV and PBEsol by 0.29 eV), and by 1.1 at most, and had the right sign in 14 of the 14 of 0.2 eV or more. It missed 4 distances between lines of unlike elements by 0.34 eV on average, or 0.16% (HSE06 by 0.26 eV and PBEsol by 0.53 eV), and by 0.5 at most. That met our own marks. It had no case like this one, with such a species on this sort of substrate, so these values' errors may be larger. On the molecules by which we chose the PAW files, r²SCAN's shifts differed on average from those of all-electron PySCF, whose whole core relaxes, by 0.04 eV for N (1%; 8 molecules; 0.02 eV in the final-state part alone), 0.03 eV for O (2%; 8 molecules; 0.05 eV in the final-state part alone) and 0.18 eV for Si (7%; 6 molecules; 0.11 eV in the final-state part alone). In tests on a few insulators and semiconductors, a line moved by 0.03 eV on average and 0.16 at most with the holes twice as far apart, at the same coverage (21 holes, in PBEsol); by 0.03 eV on average and 0.10 at most with a thicker slab (9 holes, in PBEsol); by 0.01 eV on average and 0.08 at most with a finer k-mesh (15 holes, in PBEsol); by 0.03 eV on average and 0.13 at most with a cutoff of 600 eV and exact projectors (9 holes, in r²SCAN). Between our thin slabs of one compound, the distance of the substrate's own lines from each other varies by up to about 0.4 eV (0.7 in SrTiO₃). No shift of a surface species from a free molecule was checked against measurements, and such a one also has the error of the face's vacuum level. The lines are for this coverage, and include the field of the species in the other cells. In three PBEsol tests outside metals, a quarter of the coverage moved a line by 0.14 to 0.37 eV, or 14 to 27% of the species' change to the vacuum level. A line also depends on its structure: bonds 0.02 Å shorter moved one molecule's Hf 4f by 0.22 eV.", "substrate": {"about": "Its own lines are of a hole on one atom near the clean slab's middle, which is only 4 Å under its outermost atoms, moved by their initial-state shifts to the mean of that element's atoms there.", "binding_energy_eV": {"Si 2p3/2": {"r²SCAN": 108.64, "HSE06": 108.69, "PBEsol": 108.4}, "O 1s": {"r²SCAN": 537.97, "HSE06": 537.95, "PBEsol": 537.94}}, "electronic_permittivity_in_the_slab's_middle_in_r²SCAN": 2.2, "change_of_the_vacuum_level_from_the_clean_face's_in_r²SCAN_eV": -0.37}, "lines": [{"line": "N 1s", "atom": "N1", "which_is": "N in NH3 (which has no bond to the surface), bonded to 3 H", "atoms_like_it_with_itself": 1, "bond_lengths_ang": {"H": [1.01, 1.01, 1.02]}, "hydrogen_bonds": ["accepted from O, 1.61 Å from the H", "donated to O, 2.23 Å from the H"], "height_over_the_clean_face's_outermost_heavy_atom_ang": 1.4, "binding_energy_eV": {"r²SCAN": 405.84, "HSE06": 405.85, "PBEsol": 405.8}, "shifts": [{"from": "free NH3's N bonded to 3 H", "eV": {"r²SCAN": 0.32, "HSE06": 0.33, "PBEsol": 0.28}, "initial-state_part_in_r²SCAN_eV": 1.41, "final-state_part_in_r²SCAN_eV": -1.09}], "in_r²SCAN": {"bader_charge_without_and_with_the_hole_e": [-1.26, -1.25], "species'_gain_of_bader_electrons_with_the_hole": 0.12, "correction_for_the_hole's_images_already_included_eV": 2.2}}], "agreement_of_the_functionals": {"shifts_whose_sign_they_agree_on": 1, "shifts_whose_sign_they_disagree_on": 0, "their_mean_span": "0.05 eV, or 17% of the shifts' mean size"}, "structure": {"about": "In Å, with z along the outward normal. The atoms with lines are numbered, and the rest of the species and the slab's nearest atoms follow.", "cell_ang": [[12.857, 0.0, 0.0], [-2.052, 12.692, 0.0], [0.0, 0.0, 21.0]], "atoms": ["N1 0.00 0.00 0.00", "H -0.08 0.02 1.01", "H 0.34 -0.92 -0.26", "H 0.73 0.66 -0.25", "H -1.34 0.43 -0.79", "O 1.72 -2.34 -1.29", "O -2.15 0.69 -1.36", "H 1.49 -3.28 -1.25", "O 0.53 -0.84 -3.12", "H -2.16 -1.75 -1.55", "Si 1.88 -1.68 -2.76", "O -1.89 -2.67 -1.67", "O -0.60 2.48 -2.68"]}, "run_times": ["the ground state of a slab in VASP, in PBEsol and then r²SCAN and then HSE06, with its answer to a field (116 atoms): 948 s on 16 vCPUs (Intel Xeon).", "a core hole of a slab in VASP, in PBEsol and then r²SCAN and then HSE06 (116 atoms): 838 s on 16 vCPUs (AMD EPYC)."]}